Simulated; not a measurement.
{"formula": "LaRhBi2", "space_group": "C2/c", "property": "orbital make-up of the electronic states", "method": {"name": "r²SCAN+rVV10, with Löwdin's projections of the states", "program": "our DFT code", "known_error": "In our tests on 61 crystals, our DFT code and VASP agreed within 0.05 eV on a centre and 1 point on a share nine times in ten, but another choice of orbitals often changes a share by 10 to 60% of itself, and typically moves a centre by 0.1 eV, or by 0.3 for an early metal's d and 0.7 for a metal's p."}, "notes": ["Our DFT code projects the states on free atoms' orbitals, made orthogonal by Löwdin's method, and our own script averages over energy, so counts and shares are approximate.", "A shell's centre is the mean energy of the middle 80% of its filled states, over all its element's atoms, and its marks are the means around their 10% and 90% points. Its count includes its share of the bonds, so a formally empty shell has one too.", "Energies are from the Fermi level, and states are counted down to −12 eV, or −17 for La 5d, Bi 6s and Bi 6p. A shell may have gaps between its marks, so its centre is a mean and needn't be a level. Weight in a distant band can pull a mark far out, and the centre too.", "Densities of states are of both spins, and are converged to about 5%, except beside narrow peaks and in dips. Those at the Fermi level are averaged over about 0.1 eV, so beside a steep edge they take in its tail.", "The rest of the states lies in shells that aren't named, such as most elements' outer s, or in no orbital, as between the atoms. Most metals' empty p shells aren't projected on, so their neighbours' counts and shares take in part of that weight.", "The d shell of La is wide enough to take in part of the neighbours' states, so its weight in the filled states and at the Fermi level can be too high.", "The f shell of La is empty in the free atom, so its count is mixed in from other states, and its weight in the filled states and at the Fermi level depends much on the projection.", "These states are calculated without spin–orbit coupling, which would split Bi 6p."], "caution": "The crystal's structure or ground state is in some doubt; see the notes after the results.", "values": {"filled_shells": {"La 5d": {"electrons_per_atom": 2.1, "centre_eV": -2.19, "lower_mark_eV": null, "upper_mark_eV": -0.3}, "La 4f": {"electrons_per_atom": 0.2, "centre_eV": -1.69, "lower_mark_eV": -4.2, "upper_mark_eV": -0.2}, "Rh 4d": {"electrons_per_atom": 8.4, "centre_eV": -2.48, "lower_mark_eV": -4.0, "upper_mark_eV": -1.0}, "Bi 6s": {"electrons_per_atom": 1.7, "centre_eV": -11.15, "lower_mark_eV": -12.3, "upper_mark_eV": -6.6}, "Bi 6p": {"electrons_per_atom": 3.2, "centre_eV": -2.98, "lower_mark_eV": -5.2, "upper_mark_eV": -0.8}}, "states_at_the_fermi_level_per_eV_per_atom": 0.59, "mean_states_per_eV_per_atom_in_ranges_from_the_fermi_level": {"−1.5 to 0 eV": 0.7, "−0.3 to 0 eV": 0.56, "0 to 0.3 eV": 0.57, "0 to 1.5 eV": 0.59}, "shares_at_the_fermi_level_percent": {"Bi 6p": 31, "La 5d": 30, "Rh 4d": 27, "La 4f": 3, "Bi 6s": 2, "the rest": 6}, "states_at_the_fermi_level_per_eV_per_atom_of_its_element": {"La 5d": 0.69, "La 4f": 0.077, "Rh 4d": 0.64, "Bi 6s": 0.026, "Bi 6p": 0.36}}, "structure": {"cell": {"a": 6.038, "b": 13.083, "c": 6.157, "beta": 118.87}, "sites": [["La", "4e", 0, 0.1458, 0.25], ["Rh", "4e", 0, 0.7313, 0.25], ["Bi", "8f", 0.1842, 0.3981, 0.1294]], "relaxed_in": "r²SCAN+rVV10", "starting_structure": "a calculated one from the Alexandria database"}, "ground_state": {"method": "r²SCAN+rVV10", "program": "our DFT code", "energy_above_hull_meV_per_atom": 50, "magnetic_order": "none"}, "notes_on_the_results": {"notes": ["Part of La 5d lies far down, among the s bands, which pull its lower mark down to −7.5 eV, so that isn't given as a value.", "Within 1.5 eV of the Fermi level the density of states, per eV and atom and averaged over about 0.1 eV, is highest (0.92) at −1.40 eV. Within 1.5 eV of the Fermi level it is lowest (0.49) at +0.40 eV.", "The remaining notes are on the crystal's structure and ground state.", "Another structure of this formula, one from Alexandria in space group P4/nmm, lies 30 meV per atom below the crystal."]}, "run_times": {"this_property": ["Our DFT code, r²SCAN+rVV10 single point with density of states (8 atoms, 7×7×7 k-mesh, 2,352-point k-mesh for the density of states): 85 s on 16 vCPUs (Intel Xeon)."]}}